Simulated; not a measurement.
{"material": "amorphous Ge₃₀Te₃₆Se₃₄", "family": "selector and phase-change alloys", "design": {"base": "Ge", "second": "Se", "second_percent": 34, "third": "Te", "third_percent": 36, "fourth": null, "fourth_percent": 0}, "nominal_atomic_percent": {"Ge": 30.0, "Se": 34.0, "Te": 36.0}, "method": "A learned potential (a NEP) cooled 6 melts of about 100 atoms (starting temperature 1200 K) at 0.7 K/ps, under 0.3 GPa, and another, PET-MAD, annealed them. r²SCAN+rVV10 then relaxed each glass's atoms and volume at 0 K. The melts were cooled under a load, which was chosen to bring six trial glasses near their measured densities. So fast a quench leaves more disorder than a real glass has, and the composition may really crystallise or unmix. VASP then calculated the cells in r²SCAN+rVV10 at one k-point, without spin. A cell counts as relaxed if no force is over 0.15 eV/Å. A learned potential proposes how the ions follow a strain or a field, and directions in which it slides are pinned. That can leave one cell's modulus a fifth too high. The moduli are Voigt's averages, an upper bound. Neighbours are counted within 0.4 Å of the sum of their covalent radii but not across four-membered rings, and their means are over the atoms. The mean bond length averages each kind of bond's median. The formation energy is from the elements' crystals and molecules, whose runs had their own cutoff and k-meshes, with no correction. The electrons' responses are plain r²SCAN's. The spectrum is of independent electrons on a finer mesh, with the empty bands raised by HSE06's shift. Tauc's line is fitted where α is 100,000 to 400,000 per cm. The index is at 1550 nm, from that spectrum alone. The index leaves out the defects' absorption, below the Tauc gap or under 0.25 eV in r²SCAN. A nearly gapless cell's index can be a fifth from the others'.", "check_against_measurements": {"summary": "Against measurements on chalcogenide films and glasses, this method's mean error, and its root-mean-square error in a change, were: density 3% low and 4% (32 cases, and 1 with no value); Young's modulus 14% low and 20% (32 cases); index 7% high and 11% (18 cases); dielectric constant κ 4% high and 24% (8 cases, and 2 with no value); Tauc gap 22% low and 29% (27 cases). Over amorphous materials of all sorts, they were 1% high and 2% for 50 bond lengths, and 1% high and 13% for 53 coordination numbers. Between like materials the Tauc gap did no better than predicting no change. There were too few cases to judge dielectric constant κ. No formation energy or thermal conductivity was compared.", "properties": {"density": {"bar": "met", "least_change_taken_as_resolved": "10%"}, "Young's modulus": {"bar": "missed, with an error in a change of 20%, against a bar of 13% and 44% for predicting no change", "least_change_taken_as_resolved": "22%"}, "refractive index": {"bar": "missed, with an error in a change of 11%, against a bar of 3.5% and 22% for predicting no change", "least_change_taken_as_resolved": "13%"}, "mean bond length": {"bar": "missed, with an error in a change of 2.7% among films, against a bar of 2% and 22% for predicting no change", "least_change_taken_as_resolved": "4%"}, "mean coordination number": {"bar": "missed, with an error in a change of 13% (15% among films), against a bar of 10% and 69% for predicting no change", "least_change_taken_as_resolved": "17%"}}, "failed": {"Tauc gap, between like materials": "an error in a change of 29%, against a bar of 9% and 24% for predicting no change"}}, "remarks": ["Tauc's line is fitted to the cells' mean r²SCAN spectrum of independent electrons, raised by that much, where α is 100,000 to 400,000 cm⁻¹."], "density_g_per_cm3": {"mean": 4.84, "standard_error": 0.027, "cells": 6}, "youngs_modulus_gpa": {"mean": 18.746, "standard_error": 0.96, "cells": 6}, "refractive_index": {"mean": 3.359, "standard_error": 0.09, "cells": 4}, "static_dielectric_constant": {"mean": 15.846, "standard_error": 0.656, "cells": 3}, "tauc_gap_ev": {"mean": 0.834, "standard_error": 0.033, "cells": 4}, "mean_coordination": {"mean": 2.633, "standard_error": 0.017, "cells": 6}, "mean_bond_length_angstrom": {"mean": 2.525, "standard_error": 0.005, "cells": 6}, "formation_energy_ev_per_atom": {"mean": -0.065, "standard_error": 0.006, "cells": 6}, "reuss_lower_bound_on_youngs_modulus_gpa": 16.755, "neighbours": {"Ge": {"Ge": {"number": 0.144, "median_distance_angstrom": 2.528}, "Se": {"number": 2.206, "median_distance_angstrom": 2.395}, "Te": {"number": 1.494, "median_distance_angstrom": 2.621}}, "Se": {"Ge": {"number": 1.946, "median_distance_angstrom": 2.395}, "Te": {"number": 0.108, "median_distance_angstrom": 2.6}}, "Te": {"Ge": {"number": 1.245, "median_distance_angstrom": 2.621}, "Se": {"number": 0.102, "median_distance_angstrom": 2.6}, "Te": {"number": 0.815, "median_distance_angstrom": 2.798}}}, "spectrum": {"note": "Near and below the gap it includes the defect states that so fast a quench leaves.", "photon_energy_ev": [0.3, 0.8, 1.3, 1.8, 2.3, 2.8, 3.3, 3.8], "epsilon_2": [0.0, 0.055, 3.125, 6.157, 8.412, 9.507, 8.842, 8.292]}, "notes_on_the_results": {"remarks": ["Cell 4 gave no response to a field. Its ε∞ was very uneven or far too large, as a level in the gap can make it, and is left out.", "HSE06's highest filled and lowest empty levels at Γ, which may be a defect's, lie 1.15, 0.95, 1.25, 0.95 eV apart in the cells. It puts the six levels on each side of the gap 0.40 eV further apart, on average, than r²SCAN does.", "The cells' own indices are 3.253, 3.469, 3.157, 3.544, and those cells' mean density is 4.830 g/cm³."]}, "run_times": ["melt and quench on a learned NEP in LAMMPS, and an anneal on PET-MAD-S 1.6, 6 runs (100 atoms): 1,313 to 1,369 s each on 4 vCPUs (AMD EPYC).", "r²SCAN+rVV10 relaxation in VASP, 6 runs (100 atoms): 339 to 1,335 s each on 16 vCPUs (AMD EPYC, Intel Xeon).", "r²SCAN response to a field in VASP, 4 runs (100 atoms): 1,326 to 4,994 s each on 16 vCPUs (AMD EPYC, Intel Xeon).", "r²SCAN+rVV10 force constants in VASP, 4 runs (100 atoms): 506 to 1,123 s each on 16 vCPUs (AMD EPYC, Intel Xeon).", "r²SCAN+rVV10 elastic constants in VASP, 6 runs (100 atoms): 893 to 1,297 s each on 16 vCPUs (AMD EPYC, Intel Xeon).", "HSE06 levels in VASP, 4 runs (100 atoms): 177 to 266 s each on 16 vCPUs (AMD EPYC).", "r²SCAN optical spectrum in VASP, 4 runs (100 atoms): 458 to 817 s each on 16 vCPUs (AMD EPYC, Intel Xeon)."]}